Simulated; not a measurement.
{"film": "amorphous In–Ga oxide (In:Ga = 1:5)", "defect": "two H in an oxygen vacancy", "method": "Plane-wave PAW DFT in VASP 6.6.1, with the potentials In_d, Ga_d_GW, Zn, O and H, at 450 eV, in a periodic amorphous cell of about 72 metal atoms, made self-consistent at the one k-point (¼, ¼, ¼). Each run begins with a rough one in PBEsol, which in a charged cell gives a BRMIX warning, as it starts from neutral atoms. Every run is a single point at a structure that r²SCAN relaxed in our DFT code, in a cell that a learned potential had quenched. A defect's structure is a minimum from a search about one site. It needn't be the lowest there, nor its charge the stable one. The cell has one defect for about 100 O, and a uniform background cancels any charge. Its O are matched to the perfect film's by the least movement, which also names any vacant site, and a distance from the defect is from the nearest of that site and its H. r²SCAN and LAK are meta-GGAs, and HSE06 is a screened hybrid. A quadrupole coupling, as NMR sees it, is C_Q = eQV_zz/h, where V_zz is the largest principal value in size of the electric field gradient at the nucleus, with the atoms at rest and no spin. η is that tensor's asymmetry, from 0 to 1, and near 1 the sign of C_Q means little. Q is 2.85783 for ²H, −25.58 for ¹⁷O, 772 for ¹¹⁵In, 107 for ⁷¹Ga and 122 for ⁶⁷Zn, in mb (Pyykkö, Mol. Phys. 116, 1328, 2018), the last good to 8%. The cores are frozen, so their polarisation is left out. The atoms described are any H, any hydroxyl's O, the nearest metal to any H on metal and, where electrons are trapped, the nearby metal or pair of metals whose spheres gain most s electrons in r²SCAN. Beside an H, those must also match the metals that hold the electrons in our DFT code. If that leaves no O or no metal, the most changed one is added, which is that within 4 Å whose 1s level the defect moves most, up or down. In, Ga and Zn count as bonded to O within 2.65, 2.35 and 2.5 Å, and to H within 2.45, 2.2 and 2.25, and H to O within 1.3.", "film's_making": "The film is modelled by 8 cubic, periodic and stoichiometric cells of 180 atoms, with no surface and no hydrogen of their own. A learned potential cooled each from a melt, at 10 K/ps from 1,900 to 700 K, at no pressure. r²SCAN relaxed the cells to zero pressure, though a cube keeps a shear stress of about 1 GPa, and aged them: it put a vacancy (neutral, and +2) or a proton at each O, or a hydride beside each metal atom, relaxed, undid that and relaxed again, and kept any form that was over 0.04 eV lower with no O–O or metal–metal bond. A wider search can still find lower ones. A sputtered or ALD film isn't made so, and its structure may differ.", "known_errors": "Against PySCF's r²SCAN with all electrons in 11 small molecules, the gradients at In, Ga and Zn were on average 10 to 12% too small with the usual potentials, and 2 to 4% with semicore ones, which free the next s and p shells. With either they were about 4% too small at O, and 3% too large at H. In four cells of amorphous InGaZnO₄, semicore potentials raised In's by 10%, Ga's by 9% and Zn's by 4%. No value here is corrected for that. In five defects' cells with the usual potentials, a cutoff of 600 eV or four k-points moved an element's in r²SCAN by under 1% on average. No larger cell was tried, and no second code has repeated a film.", "lab_check": "Against seven measured couplings of Zn, Ga and O in crystalline oxides and hydroxides, r²SCAN's median miss was 20%, which misses our bar of 15%, LAK's 20% and HSE06's 18%. r²SCAN's were 20 to 26% too small at three Ga, 43% at the one Zn, and up to 17% too large at three O. With semicore potentials, which we tried afterwards, its median miss was 18%. We found none at In or H, or in a film.", "series": "Quadrupole couplings: pairs of H in oxygen vacancies in amorphous In–Ga oxide (In:Ga = 1:5)", "cell": {"name": "cell 5, site 147", "atoms_with_no_defect": "In12 Ga60 O108", "side_Å": 12.96, "film's_density_g/cm³": 5.5}, "charge": "0", "hydrogen_is": "two H on metals", "metals_about_the_vacant_site_in_the_perfect_film": "Ga3", "atoms_within_4_Å_of_the_defect_or_described_below,_by_their_numbers_in_this_cell,_xyz_in_Å": "the vacant site: 0.97 0.67 -0.64; H 179: 0.00 0.00 0.00; H 180: 1.59 1.26 -0.66; Ga 43: -0.32 -0.82 -1.24; Ga 62: 0.56 2.55 -0.89; Ga 36: 2.10 0.21 0.77; O 97: 1.03 -0.90 1.95; O 78: 2.77 -1.09 -0.38; O 100: 1.91 2.98 -2.58; O 86: 1.72 3.80 -0.05; O 130: 1.83 1.66 1.93; O 72: -0.73 2.51 0.44; Ga 15: 2.93 1.51 -2.94; O 93: -1.57 -2.09 -0.68; O 127: -1.09 0.05 -2.66; O 166: 1.70 0.17 -3.38; O 87: 4.27 0.90 -1.78; O 85: 0.58 -2.21 -2.07; O 98: -2.96 0.89 0.07; In 10: -2.84 -1.20 0.63; O 144: 4.34 2.35 0.54; O 92: -0.53 3.06 -2.30; O 176: -1.75 -1.14 2.48; Ga 35: 2.51 3.41 1.59; Ga 68: -0.28 -0.21 3.28; Ga 60: 2.08 -2.67 -1.19; O 95: 3.80 -0.02 1.89; O 129: -0.97 1.53 3.13; Ga 63: -0.05 0.56 -4.11; Ga 29: 2.48 4.73 -1.38; Ga 48: 1.55 -2.67 1.98; Ga 65: -0.22 2.95 2.20; Ga 64: 4.50 -0.93 -1.43; Ga 42: -2.72 2.61 0.82", "nuclei": [{"nucleus": "²H of atom 179", "is": "an H on metal", "neighbours_(and_how_many_O_each_metal_has)": "Ga at 1.52 Å (3 O); nearest O at 2.38 and 2.65 Å; H at 2.13 Å", "C_Q_MHz": {"r²SCAN": 0.088, "LAK": 0.092, "HSE06": 0.088}, "η": {"r²SCAN": 0.1, "LAK": 0.1, "HSE06": 0.11}}, {"nucleus": "²H of atom 180", "is": "an H on metal", "neighbours_(and_how_many_O_each_metal_has)": "Ga at 1.67 Å (4 O), Ga at 1.85 Å (4 O); nearest O at 2.60 and 2.62 Å; H at 2.13 Å", "C_Q_MHz": {"r²SCAN": 0.066, "LAK": 0.068, "HSE06": 0.07}, "η": {"r²SCAN": 0.27, "LAK": 0.27, "HSE06": 0.27}}, {"nucleus": "¹⁷O of atom 93", "is": "the most changed O within 4 Å", "neighbours_(and_how_many_O_each_metal_has)": "Ga at 1.87 Å (3 O), Ga at 1.89 Å (5 O), In at 2.03 Å (5 O)", "from_the_defect_Å": 2.7, "in_the_perfect_film": "Ga at 1.88 Å (4 O), Ga at 1.95 Å (5 O), In at 2.07 Å (6 O)", "moved_from_there_Å": 0.42, "in_the_perfect_film_in_r²SCAN": {"C_Q_MHz": 5.32, "η": 0.27}, "C_Q_MHz": {"r²SCAN": 4.77, "LAK": 4.39, "HSE06": 5.02}, "η": {"r²SCAN": 0.83, "LAK": 0.84, "HSE06": 0.82}}, {"nucleus": "⁷¹Ga of atom 43", "is": "the nearest metal to an H on metal", "neighbours": "O at 1.83, 1.85 and 1.87 Å; H at 1.52 Å; nearest metal Ga at 2.83 Å", "from_the_defect_Å": 1.52, "in_the_perfect_film": "O at 1.82, 1.85, 1.85 and 1.88 Å; nearest metal Ga at 2.88 Å", "moved_from_there_Å": 0.35, "in_the_perfect_film_in_r²SCAN": {"C_Q_MHz": 15.4, "η": 0.72}, "C_Q_MHz": {"r²SCAN": -30.7, "LAK": -30.6, "HSE06": -31.4}, "η": {"r²SCAN": 0.67, "LAK": 0.68, "HSE06": 0.67}}, {"nucleus": "⁷¹Ga of atom 62", "is": "the nearest metal to an H on metal", "neighbours": "O at 1.85, 1.86, 1.90 and 2.21 Å; H at 1.67 Å; nearest metal Ga at 2.94 Å", "from_the_defect_Å": 1.67, "in_the_perfect_film": "O at 1.85, 1.85, 1.90, 1.90 and 2.23 Å; nearest metal Ga at 3.00 Å", "moved_from_there_Å": 0.13, "in_the_perfect_film_in_r²SCAN": {"C_Q_MHz": 8.9, "η": 0.71}, "C_Q_MHz": {"r²SCAN": 14.7, "LAK": 14.9, "HSE06": 15.4}, "η": {"r²SCAN": 0.79, "LAK": 0.79, "HSE06": 0.74}}], "other_atoms_within_4_Å": {"columns": "the atom (and its neighbours), its distance from the defect in Å, C_Q in MHz in the perfect film in r²SCAN, the same here in r²SCAN, LAK and HSE06, and η here in r²SCAN", "rows": ["Ga 36 (4 O and 1 H, was 5 O) 1.85 18.6 -28.8 -29.2 -30.3 0.53", "O 97 (Ga3) 2.38 5.57 6.07 5.75 6.21 0.23", "O 78 (Ga3) 2.53 -3.33 5.13 4.91 5.27 0.78", "O 100 (Ga4) 2.60 -4.65 -4.54 -4.38 -4.67 0.74", "O 86 (Ga3) 2.62 5.84 5.37 5.00 5.57 0.08", "O 130 (Ga3) 2.63 2.99 2.74 2.63 2.80 0.91", "O 72 (Ga3) 2.65 5.57 5.55 5.18 5.76 0.28", "Ga 15 (4 O) 2.66 -16.3 -15.5 -15.5 -16.1 0.51", "O 127 (Ga3) 2.88 4.70 5.12 4.83 5.28 0.59", "O 166 (Ga3) 2.88 6.17 6.05 5.75 6.20 0.27", "O 87 (InGa3, was Ga3) 2.93 4.97 5.17 4.96 5.23 0.64", "O 85 (Ga3) 3.08 2.57 2.99 2.81 3.13 0.34", "O 98 (InGa2) 3.09 4.64 4.69 4.42 4.85 0.39", "In 10 (5 O, was 6 O) 3.14 -256 -279 -275 -292 0.50", "O 144 (Ga2) 3.20 5.65 5.75 5.55 5.86 0.35", "O 92 (InGa2) 3.23 5.16 4.99 4.65 5.21 0.60", "O 176 (InGa2) 3.24 5.30 5.46 5.01 5.72 0.35", "Ga 35 (4 O) 3.25 -17.1 -16.5 -16.8 -17.1 0.47", "Ga 68 (5 O) 3.29 12.8 12.0 12.0 12.3 0.28", "Ga 60 (5 O) 3.56 23.7 22.9 23.1 23.5 0.20", "O 95 (Ga4) 3.61 -2.80 -3.14 -3.03 -3.22 0.49", "O 129 (InGa2) 3.62 6.22 6.26 5.85 6.49 0.38", "Ga 63 (4 O) 3.62 19.6 -19.0 -19.0 -19.6 0.86", "Ga 29 (5 O) 3.66 -23.2 -23.4 -23.6 -24.3 0.81", "Ga 48 (4 O) 3.67 10.7 11.3 11.4 12.0 0.05", "Ga 65 (4 O) 3.68 29.3 28.3 28.6 29.1 0.87", "Ga 64 (5 O) 3.72 -13.0 9.4 9.3 9.8 0.90", "Ga 42 (5 O) 3.86 -12.1 -16.5 -16.6 -16.9 0.39"]}, "run_times": ["r²SCAN ground state, with core levels and field gradients, in VASP, 2 runs (180 to 181 atoms): 736 to 761 s each on 16 vCPUs (AMD EPYC).", "LAK ground state, with core levels and field gradients, in VASP (181 atoms): 712 s on 16 vCPUs (Intel Xeon).", "HSE06 ground state, with core levels and field gradients, in VASP (181 atoms): 2,826 s on 16 vCPUs (AMD EPYC)."]}